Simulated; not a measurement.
{"formula": "C8H15N3S", "space_group": "P-1", "property": "orbital make-up of the electronic states", "method": {"name": "r²SCAN+rVV10, with Löwdin's projections of the states", "program": "our DFT code", "known_error": "In our tests on 61 crystals, our DFT code and VASP agreed within 0.05 eV on a centre and 1 point on a share nine times in ten, but another choice of orbitals often changes a share by 10 to 60% of itself, and typically moves a centre by 0.1 eV, or by 0.3 for an early metal's d and 0.7 for a metal's p."}, "notes": ["Our DFT code projects the states on free atoms' orbitals, made orthogonal by Löwdin's method, and our own script averages over energy, so counts and shares are approximate.", "A shell's centre is the mean energy of the middle 80% of its filled states, over all its element's atoms, and its marks are the means around their 10% and 90% points. Its count includes its share of the bonds, so a formally empty shell has one too.", "Energies are from the valence-band top, and states are counted down to −12 eV. A shell may have gaps between its marks, so its centre is a mean and needn't be a level. Weight in a distant band can pull a mark far out, and the centre too.", "The shares of the highest filled and the lowest empty state are means over any states that are degenerate with them. Those within 0.3 eV can differ, since a flatter band nearby can outweigh that state.", "The rest of the states lies in shells that aren't named, such as most elements' outer s, or in no orbital, as between the atoms.", "The remaining notes are on the crystal's structure and ground state.", "In a crystal of molecules, the gap in r²SCAN+rVV10 was typically 35 to 45% narrower than by G₀W₀ in our tests."], "caution": "Some of these results are doubtful; see the notes after them.", "values": {"filled_shells": {"C 2p": {"electrons_per_atom": 2.8, "centre_eV": -4.86, "lower_mark_eV": -8.6, "upper_mark_eV": -2.3}, "H 1s": {"electrons_per_atom": 0.7, "centre_eV": -5.36, "lower_mark_eV": -9.9, "upper_mark_eV": -2.5}, "N 2p": {"electrons_per_atom": 3.6, "centre_eV": -5.53, "lower_mark_eV": -10.4, "upper_mark_eV": -0.8}, "S 3p": {"electrons_per_atom": 4.5, "centre_eV": -1.35, "lower_mark_eV": -4.8, "upper_mark_eV": -0.1}}, "shares_within_0.3_eV_of_the_valence_band_top_percent": {"S 3p": 64, "N 2p": 21, "C 2p": 11, "H 1s": 2, "the rest": 2}, "shares_within_0.3_eV_of_the_conduction_band_bottom_percent": {"C 2p": 50, "N 2p": 23, "H 1s": 9, "S 3p": 8, "the rest": 10}, "shares_of_the_highest_filled_state_percent": {"S 3p": 82, "N 2p": 12, "C 2p": 4, "H 1s": 1, "the rest": 1}, "shares_of_the_lowest_empty_state_percent": {"C 2p": 51, "N 2p": 23, "H 1s": 9, "S 3p": 7, "the rest": 10}}, "structure": {"cell": {"a": 5.858, "b": 7.961, "c": 10.659, "alpha": 82.79, "beta": 88.25, "gamma": 69.46}, "sites": [["C", "2i", 0.036, 0.3728, 0.2632], ["C", "2i", 0.0648, 0.7324, 0.9326], ["C", "2i", 0.1085, 0.7206, 0.4107], ["C", "2i", 0.1645, 0.6503, 0.8105], ["C", "2i", 0.1555, 0.0943, 0.0928], ["C", "2i", 0.2654, 0.2113, 0.2834], ["C", "2i", 0.3569, 0.1282, 0.161], ["C", "2i", 0.386, 0.4785, 0.8356], ["H", "2i", 0.0148, 0.6332, 0.9978], ["H", "2i", 0.1014, -0.0091, 0.1509], ["H", "2i", 0.1654, 0.0413, 0.5753], ["H", "2i", 0.2106, 0.7575, 0.9799], ["H", "2i", 0.2189, 0.7524, 0.7502], ["H", "2i", 0.2448, 0.2063, 0.6414], ["H", "2i", 0.2231, 0.0412, 0.0038], ["H", "2i", 0.2247, 0.1089, 0.3502], ["H", "2i", 0.3277, 0.4613, 0.4001], ["H", "2i", 0.3408, 0.3768, 0.9], ["H", "2i", 0.4105, 0.2415, 0.3268], ["H", "2i", 0.4251, 0.2198, 0.0986], ["H", "2i", 0.4519, 0.4191, 0.7489], ["H", "2i", 0.5115, 0.0024, 0.1836], ["H", "2i", 0.533, 0.5068, 0.8791], ["N", "2i", 0.011, 0.4744, 0.6949], ["N", "2i", 0.1163, 0.161, 0.6122], ["N", "2i", 0.1608, 0.5555, 0.374], ["S", "2i", 0.3297, 0.7728, 0.4788]], "relaxed_in": "r²SCAN+rVV10", "starting_structure": "a measured one from the Crystallography Open Database"}, "ground_state": {"method": "r²SCAN+rVV10", "program": "our DFT code", "energy_above_hull_meV_per_atom": 135, "magnetic_order": "none"}, "notes_on_the_results": {"notes": ["What a shell has below the lowest energy that is counted, as in the 2s bands of N, O and F, is left out, so its count can be short. That limit may run through a band here, so the marks and centres of N 2p may depend on it.", "The remaining notes are on the crystal's structure and ground state.", "Its volume ends 6% smaller than in the measured structure from which it began. The calculation leaves out thermal and zero-point expansion."]}, "run_times": {"this_property": ["Our DFT code, r²SCAN+rVV10 single point with density of states (54 atoms, 60 k-points, 480-point k-mesh for the density of states): 2.5 min on 16 vCPUs (Intel Xeon)."]}}